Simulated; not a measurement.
{"formula": "Ba2CaO3", "space_group": "P-3m1", "property": "Bader charges", "method": {"name": "r²SCAN, with Bader's analysis of the density", "program": "our DFT code", "known_error": "In our tests on over 100 crystals, our DFT code's and VASP's mean charges of an element differed by 0.01 e in the median, and by about 0.3 e at most, in perchlorates, where our DFT code's match a calculation with all the electrons."}, "notes": ["A Bader charge is not an oxidation state: in a salt it's usually smaller, and in an alloy it also counts how the atoms share the space.", "Our own script averages the atoms' charges, and gives any maximum of the density on a bond between two like atoms of a non-metal or metalloid to those atoms.", "The remaining notes are on the crystal's structure and ground state.", "The gap in r²SCAN is typically 20 to 30% too narrow, by our tests."], "structure": {"cell": {"a": 3.728, "c": 9.281}, "sites": [["Ba", "2d", "1/3", "2/3", 0.3205], ["Ca", "1a", 0, 0, 0], ["O", "1b", 0, 0, 0.5], ["O", "2d", "1/3", "2/3", 0.8585]], "relaxed_in": "r²SCAN", "starting_structure": "a calculated one from the Open Quantum Materials Database"}, "values": {"mean_charges_e": {"Ba": 1.46, "Ca": 1.56, "O": -1.5}, "mean_basin_volumes_Å3": {"Ba": 23.7, "Ca": 12.9, "O": 17.1}}, "ground_state": {"method": "r²SCAN", "program": "our DFT code", "energy_above_hull_meV_per_atom": 89, "magnetic_order": "none"}, "run_times": {"this_property": ["Our DFT code, r²SCAN single point with Bader charges (6 atoms, 400 k-points): 6 s on 4 vCPUs (AMD EPYC)."]}}